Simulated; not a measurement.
{"material": "amorphous SiO₂/largely crystalline HfO₂ with an oxide layer of 75% Hg and 25% Ta", "family": "dipole layers between amorphous silica and largely crystalline hafnia", "design": {"dopant": "Hg", "codopant": "Ta", "share": 25}, "added_cations_1e14_per_cm2": {"Hg": 5.44, "Ta": 1.81}, "method": "Learned potentials made this structure. NEP89 quenched the two films, and PET-MAD relaxed them, and then, with every mass set to 25 u, melted the middle of the stack at 5000 K, held it at 3200 K for 4.5 ps, cooled it to 1400 K in 9 ps and then to 100 K, and relaxed it. r²SCAN at 500 eV (PAW, Γ point, dipole correction) then relaxed it for up to 12 steps, towards 0.12 eV/Å. Atoms tagged 0 stayed where the potentials put them, and those tagged 2 moved as one body. The undoped stacks' and crystalline oxides' values were calculated beforehand in the DFT code, with the same PAW files. A threshold shift is the vacuum step of a blank, which is the same stack with a layer of HfO₂, less this stack's.", "check_against_measurements": "This method missed its check: for six elements, differences between mean shifts were 0.32 V off, where 0.25 was allowed and predicting no change gives 0.44. That supports a large change's direction, and not its size. The other quantities are unchecked. No measured shift was compared for Hg.", "limits": "There is no silicon channel, gate metal or fixed charge, and the layer was put at the interface by hand. The potentials have no explicit long-range electrostatics. PET-MAD's energies favour large dipoles more than r²SCAN's do, so it probably exaggerates differences between layers. The slab's free faces can set its gap. The melt's height is fixed by an assumed volume for each oxide, which the added thickness mostly repeats.", "note": "This is one small glass. Its step scatters from glass to glass by 0.6 to 1.2 V, depending on the layer, so only the mean of many is a prediction. A state's shares are as the DFT code divides it among the atoms, and another division would give other shares.", "zero_of_the_shifts": "The blank only adds HfO₂ to HfO₂, which should shift nothing, yet its vacuum step lies 0.26 ± 0.05 V from that of the stack with no layer, for an unknown cause. So the zero of these shifts is unsure by about that much, and those from the blank were mostly more negative than the measured ones.", "r2SCAN": {"vacuum_step_hafnia_less_silica_eV": -0.452, "slab_gap_eV": 1.816, "highest_filled_state_shares": {"O": 0.95, "Si": 0.0, "Hf": 0.05, "Hg": 0.0, "Ta": 0.0}, "lowest_empty_state_shares": {"O": 0.5, "Si": 0.01, "Hf": 0.01, "Hg": 0.46, "Ta": 0.02}, "threshold_shift_V": -1.132, "largest_force_left_eV_per_angstrom": 1.504, "dopants": {"Hg": {"effective_coordination_number": 2.47, "oxygen_bond_angstrom": 2.085, "share_of_its_oxygens_on_Si": 0.38, "share_of_its_oxygens_on_Hf": 0.54}, "Ta": {"effective_coordination_number": 4.81, "oxygen_bond_angstrom": 1.928, "share_of_its_oxygens_on_Si": 0.27, "share_of_its_oxygens_on_Hf": 0.73}}, "Si_O_Si_bridges": 44, "oxygens_on_one_Si": 8, "O_O_bonds": 0}, "structure_from_the_learned_potentials": {"cell_angstrom": [10.5, 10.5, 29.0], "elements": "O O Si O O O O Si O O O Si O O O Si O Si Si O O O O O O O Si O Si Si O O O Si O O Si O Si O Si O O O O Si O O Si O Si O O O O Si O O Si O O Si Si O O Si Si O Si Si O O O Hf O Hf O Hf Hf Hf Hf Hf O O O O O Hf O O O O O O O Hf O Hf O Hf O Hf O O Hf O Hf O Hf O O O Hf O O O O Hf O O O O O Hf O Hf Hf O O O Hf O Hf O O O O Hf O Hf O O O O O O O Hg O O O Hg Hg Hg O O Ta O O O Hg Ta Hg", "tags": "0111011001111001111101001101100101010000011001100000110001111011000011011112221212222212111212112221222111221211112221221212112112111111222221211111111111111111111", "positions_angstrom": [[8.967, 6.445, 8.21], [1.107, 9.559, 11.748], [1.085, 3.359, 11.985], [4.88, 6.776, 9.798], [9.405, 0.626, 8.096], [10.105, 4.005, 12.348], [9.0, 4.809, 10.242], [9.169, 3.607, 6.341], [5.308, 5.463, 5.382], [5.738, 4.234, 18.205], [9.733, 0.672, 10.749], [0.162, 0.382, 12.04], [5.778, 9.436, 10.523], [7.286, 8.563, 7.974], [1.901, 3.538, 7.623], [2.677, 9.239, 11.433], [7.88, 2.744, 11.839], [2.022, 4.312, 9.051], [8.928, 0.078, 9.499], [5.684, 7.578, 12.165], [4.008, 9.13, 7.463], [3.611, 4.691, 9.174], [6.119, 5.39, 7.815], [0.86, 5.498, 8.883], [4.666, 5.38, 12.071], [5.721, 3.408, 13.188], [3.455, 10.267, 8.458], [7.509, 5.196, 12.449], [4.475, 6.83, 11.375], [6.698, 5.622, 6.263], [3.082, 10.198, 5.301], [2.898, 9.662, 9.878], [2.336, 0.606, 7.634], [6.54, 2.134, 12.582], [7.866, 4.524, 5.916], [4.297, 0.827, 14.86], [9.377, 0.523, 6.469], [7.292, 7.122, 5.907], [1.704, 3.716, 6.02], [3.676, 7.601, 5.167], [1.979, 0.696, 6.039], [3.068, 7.635, 11.561], [7.848, 8.972, 12.315], [3.804, 6.419, 7.347], [4.608, 0.813, 8.981], [3.345, 10.146, 14.305], [7.379, 0.585, 9.54], [8.884, 2.026, 6.017], [8.414, 7.812, 8.884], [9.402, 3.874, 7.926], [4.685, 5.792, 8.538], [0.396, 0.261, 5.892], [1.536, 3.54, 10.404], [3.802, 8.728, 15.059], [2.661, 4.949, 5.457], [9.754, 5.168, 8.831], [0.123, 4.007, 5.659], [2.138, 4.073, 12.944], [5.962, 5.0, 13.025], [1.025, 1.745, 12.26], [7.575, 7.423, 10.234], [7.172, 8.71, 6.34], [8.616, 4.197, 11.701], [5.692, 1.443, 11.37], [8.358, 9.813, 5.971], [4.127, 9.036, 5.846], [3.829, 6.07, 5.764], [2.122, 2.226, 5.464], [6.775, 8.374, 11.273], [5.843, 0.489, 10.066], [5.762, 9.239, 5.674], [9.382, 8.993, 9.399], [7.204, 6.966, 19.479], [7.67, 3.253, 18.148], [0.442, 1.661, 19.958], [3.868, 9.425, 22.298], [0.366, 5.544, 23.778], [2.115, 1.588, 23.402], [3.754, 8.29, 18.585], [7.363, 4.181, 22.308], [5.56, 5.692, 19.699], [2.116, 6.841, 23.406], [9.106, 5.591, 21.826], [7.368, 7.989, 23.833], [9.104, 0.34, 21.815], [0.366, 7.986, 23.829], [3.826, 9.671, 20.167], [0.365, 4.178, 22.304], [5.561, 9.263, 18.325], [7.17, 1.704, 19.467], [3.967, 1.709, 19.822], [5.618, 8.31, 22.017], [9.197, 9.69, 18.132], [2.114, 5.59, 21.823], [9.339, 4.499, 18.262], [0.378, 8.395, 18.626], [7.363, 2.736, 23.831], [7.365, 9.427, 22.298], [9.112, 3.064, 22.014], [9.07, 5.88, 19.7], [9.115, 8.311, 22.014], [0.364, 9.426, 22.3], [7.36, 0.294, 23.772], [0.425, 4.426, 20.181], [7.499, 8.445, 18.07], [0.323, 9.674, 20.18], [9.111, 1.59, 23.4], [5.614, 3.064, 22.017], [2.177, 0.593, 19.668], [5.617, 5.593, 21.825], [0.371, 3.338, 16.308], [3.835, 6.975, 20.081], [0.484, 3.124, 18.49], [7.426, 4.49, 20.124], [3.867, 0.291, 23.771], [2.117, 3.061, 22.012], [0.366, 2.734, 23.824], [9.084, 0.576, 19.644], [5.613, 0.341, 21.813], [3.866, 7.985, 23.829], [6.896, 9.951, 16.139], [2.116, 8.311, 22.014], [7.551, 4.783, 16.525], [5.617, 6.84, 23.411], [1.782, 10.408, 14.717], [3.826, 3.15, 18.291], [5.613, 1.587, 23.401], [4.291, 4.117, 16.276], [7.41, 9.724, 20.09], [0.357, 0.293, 23.771], [5.596, 0.416, 19.602], [2.154, 1.914, 18.049], [2.093, 5.771, 19.714], [9.279, 1.977, 18.17], [3.893, 4.395, 20.093], [9.28, 7.199, 18.05], [7.362, 5.544, 23.788], [9.114, 6.841, 23.41], [3.862, 2.733, 23.831], [3.866, 4.177, 22.305], [2.112, 0.338, 21.818], [9.809, 0.078, 13.391], [3.865, 5.543, 23.78], [2.016, 7.152, 18.115], [7.224, 2.328, 16.389], [4.847, 6.562, 17.841], [6.743, 1.224, 13.898], [2.182, 7.54, 15.205], [6.865, 7.304, 16.501], [5.748, 5.698, 14.484], [3.48, 9.979, 12.658], [7.242, 9.27, 14.211], [10.15, 8.734, 14.13], [0.998, 1.655, 15.409], [5.064, 1.398, 17.534], [2.168, 4.409, 18.238], [5.918, 5.644, 16.411], [0.35, 6.962, 20.051], [2.11, 9.617, 18.245], [0.224, 6.945, 14.981], [3.151, 4.007, 14.646], [5.994, 1.082, 15.864], [9.72, 5.274, 15.993]]}, "structure_after_r2SCAN": {"cell_angstrom": [10.5, 10.5, 29.0], "elements": "O O Si O O O O Si O O O Si O O O Si O Si Si O O O O O O O Si O Si Si O O O Si O O Si O Si O Si O O O O Si O O Si O Si O O O O Si O O Si O O Si Si O O Si Si O Si Si O O O Hf O Hf O Hf Hf Hf Hf Hf O O O O O Hf O O O O O O O Hf O Hf O Hf O Hf O O Hf O Hf O Hf O O O Hf O O O O Hf O O O O O Hf O Hf Hf O O O Hf O Hf O O O O Hf O Hf O O O O O O O Hg O O O Hg Hg Hg O O Ta O O O Hg Ta Hg", "tags": "0111011001111001111101001101100101010000011001100000110001111011000011011112221212222212111212112221222111221211112221221212112112111111222221211111111111111111111", "positions_angstrom": [[8.967, 6.445, 8.21], [1.23, 9.556, 11.73], [1.136, 3.327, 11.927], [4.889, 6.849, 9.717], [9.405, 0.626, 8.096], [10.148, 3.939, 12.344], [9.074, 4.837, 10.241], [9.169, 3.607, 6.341], [5.308, 5.463, 5.382], [6.169, 4.581, 17.688], [9.823, 0.655, 10.732], [0.252, 0.353, 12.02], [5.742, 9.424, 10.426], [7.286, 8.563, 7.974], [1.901, 3.538, 7.623], [2.786, 9.172, 11.43], [7.935, 2.736, 11.624], [2.017, 4.316, 9.038], [8.964, 0.069, 9.51], [5.696, 7.588, 12.091], [4.008, 9.13, 7.463], [3.6, 4.714, 9.187], [6.119, 5.39, 7.815], [0.86, 5.498, 8.883], [4.8, 5.306, 11.828], [5.867, 3.389, 13.084], [3.455, 10.267, 8.458], [7.629, 5.177, 12.367], [4.519, 6.808, 11.291], [6.698, 5.622, 6.263], [3.082, 10.198, 5.301], [2.956, 9.62, 9.876], [2.336, 0.606, 7.634], [6.636, 2.115, 12.399], [7.866, 4.524, 5.916], [4.617, 0.731, 14.76], [9.377, 0.523, 6.469], [7.292, 7.122, 5.907], [1.704, 3.716, 6.02], [3.676, 7.601, 5.167], [1.979, 0.696, 6.039], [3.081, 7.538, 11.526], [7.823, 9.124, 12.17], [3.804, 6.419, 7.347], [4.608, 0.813, 8.981], [3.611, 10.065, 14.316], [7.416, 0.567, 9.562], [8.884, 2.026, 6.017], [8.414, 7.812, 8.884], [9.402, 3.874, 7.926], [4.685, 5.792, 8.538], [0.396, 0.261, 5.892], [1.506, 3.476, 10.333], [4.066, 8.701, 15.194], [2.661, 4.949, 5.457], [9.754, 5.168, 8.831], [0.123, 4.007, 5.659], [2.213, 4.128, 12.773], [6.062, 4.972, 12.826], [1.105, 1.724, 12.252], [7.563, 7.399, 10.209], [7.172, 8.71, 6.34], [8.697, 4.156, 11.64], [5.668, 1.479, 11.27], [8.358, 9.813, 5.971], [4.127, 9.036, 5.846], [3.829, 6.07, 5.764], [2.122, 2.226, 5.464], [6.77, 8.413, 11.199], [5.855, 0.48, 10.014], [5.762, 9.239, 5.674], [9.394, 8.98, 9.4], [7.605, 7.242, 18.9], [8.079, 3.554, 17.654], [0.857, 2.012, 19.408], [4.3, 9.74, 21.724], [0.799, 5.858, 23.204], [2.547, 1.903, 22.827], [4.148, 8.643, 17.93], [7.796, 4.496, 21.734], [5.952, 6.059, 19.17], [2.548, 7.155, 22.832], [9.538, 5.906, 21.252], [7.8, 8.303, 23.258], [9.536, 0.655, 21.241], [0.798, 8.301, 23.254], [4.228, 9.984, 19.579], [0.798, 4.492, 21.729], [5.966, 9.519, 17.823], [7.625, 1.995, 18.969], [4.357, 2.023, 19.381], [6.051, 8.625, 21.443], [9.702, 10.05, 17.591], [2.547, 5.905, 21.248], [9.744, 4.814, 17.66], [0.801, 8.735, 18.074], [7.796, 3.05, 23.256], [7.798, 9.741, 21.724], [9.544, 3.379, 21.44], [9.508, 6.182, 19.116], [9.547, 8.625, 21.44], [0.797, 9.74, 21.725], [7.792, 0.608, 23.198], [0.821, 4.771, 19.602], [7.976, 8.837, 17.609], [0.774, 10.019, 19.631], [9.544, 1.905, 22.826], [6.046, 3.379, 21.442], [2.59, 0.896, 19.14], [6.049, 5.907, 21.25], [0.878, 3.508, 15.75], [4.234, 7.319, 19.464], [0.9, 3.455, 17.944], [7.874, 4.781, 19.556], [4.299, 0.606, 23.197], [2.55, 3.376, 21.437], [0.798, 3.049, 23.249], [9.532, 0.917, 19.096], [6.045, 0.656, 21.238], [4.298, 8.3, 23.254], [7.552, 10.238, 15.954], [2.548, 8.626, 21.44], [7.898, 5.044, 15.932], [6.05, 7.154, 22.837], [2.035, 10.321, 14.674], [4.231, 3.429, 17.834], [6.046, 1.901, 22.827], [4.648, 4.27, 15.875], [7.873, 9.996, 19.474], [0.79, 0.608, 23.197], [5.981, 0.727, 19.057], [2.584, 2.22, 17.528], [2.51, 6.107, 19.147], [9.701, 2.3, 17.602], [4.31, 4.728, 19.543], [9.678, 7.561, 17.517], [7.795, 5.859, 23.214], [9.547, 7.156, 22.836], [4.295, 3.048, 23.256], [4.298, 4.492, 21.731], [2.545, 0.653, 21.244], [9.946, -0.035, 13.378], [4.298, 5.858, 23.206], [2.394, 7.447, 17.497], [7.534, 2.596, 15.951], [5.213, 6.85, 17.274], [6.978, 1.152, 13.615], [2.522, 7.338, 15.021], [7.223, 7.62, 15.9], [5.807, 5.887, 14.132], [3.666, 9.798, 12.665], [7.342, 8.779, 14.178], [10.448, 8.59, 13.875], [1.285, 1.626, 15.171], [5.476, 1.669, 17.174], [2.58, 4.726, 17.688], [6.25, 5.894, 15.968], [0.78, 7.293, 19.487], [2.51, 9.948, 17.687], [0.651, 6.731, 14.24], [3.339, 4.063, 14.405], [6.468, 1.173, 15.526], [9.933, 5.146, 15.153]]}, "run_times": ["melt and quench of 2 cells with the learned potential PET-MAD, 64 runs (163 atoms): 2,090 to 4,747 s each on 4 vCPUs (AMD EPYC, Intel Xeon).", "r²SCAN relaxation, 121 runs (163 atoms): 178 to 1,068 s each on 16 vCPUs (AMD EPYC, Intel Xeon).", "HSE06 single point, 3 runs (163 atoms): 569 to 988 s each on 16 vCPUs (AMD EPYC, Intel Xeon)."]}